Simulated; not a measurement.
{"series": "β-Hydride elimination from iPr in Al(iPr)Z2, in the gas", "what_changes": "the ligand Z, which stays", "about": "These values are gathered from the members' own records, and the series may have further members that aren't given here. A pair of members is compared in the methods that have both. The methods disagree on it if two put it in opposite orders, each by more than any stated margin, and it's otherwise too close to tell if one is within that margin. Signs are counted likewise. A percentage is null where the mean size is within the margin. Agreement between methods doesn't show that they're right.", "quantities": [{"quantity": "the reaction's enthalpy at 298 K, in kJ/mol", "methods_and_checks": ["Single points, in Gaussian bases, on PBE0-D3(BJ) structures, with shared vibrational and spin–orbit terms. CCSD(T) is in a triple-zeta basis, with MP2's correction to quadruple zeta. A member may never have been made. The check that follows covers only the members that are marked as within it. On 16 measured enthalpies of reductive elimination (of H2, CH4, SiH4 or a halogen, mostly from groups 13 and 14), ωB97M-V is off by a mean of 11 kJ/mol (3.7%), and passes the marks that were set beforehand."], "members": [{"member": "AlH2(iPr) (Z = H)", "ωB97M-V": 99.2, "PBE0-D3(BJ)": 110.7, "r²SCAN-D4": 102.7, "ωB97M(2)": 98.7, "CCSD(T)": 94.3}, {"member": "AlMe2(iPr) (Z = Me)", "ωB97M-V": 99.7, "PBE0-D3(BJ)": 110.7, "r²SCAN-D4": 102.7, "ωB97M(2)": 99.3, "CCSD(T)": 95.8}, {"member": "Al(iPr)3 (Z = iPr, isopropyl)", "ωB97M-V": 100.8, "PBE0-D3(BJ)": 111.8, "r²SCAN-D4": 103.0, "ωB97M(2)": 100.3, "CCSD(T)": 97.2}, {"member": "Al(iPr)Cl2 (Z = Cl)", "ωB97M-V": 110.0, "PBE0-D3(BJ)": 122.0, "r²SCAN-D4": 113.0, "ωB97M(2)": 110.2, "CCSD(T)": 105.1}], "agreement": {"margin": 4.0, "all methods": {"on_each_member's_sign": {"agree": 4, "disagree": 0}, "on_each_pair's_order": {"agree": 3, "disagree": 0, "too_close_to_tell": 3}}, "PBE0-D3(BJ) against ωB97M-V": {"on_each_member's_sign": {"agree": 4, "disagree": 0}, "on_each_pair's_order": {"agree": 3, "disagree": 0, "too_close_to_tell": 3}, "mean_difference": 11.4, "mean_absolute_difference_as_percent_of_the_mean_size": 11.1, "mean_absolute_difference_in_changes_between_members_as_percent_of_their_mean_size": 10.4}, "r²SCAN-D4 against ωB97M-V": {"on_each_member's_sign": {"agree": 4, "disagree": 0}, "on_each_pair's_order": {"agree": 3, "disagree": 0, "too_close_to_tell": 3}, "mean_difference": 2.93, "mean_absolute_difference_as_percent_of_the_mean_size": 2.9, "mean_absolute_difference_in_changes_between_members_as_percent_of_their_mean_size": 11.6}, "ωB97M(2) against ωB97M-V": {"on_each_member's_sign": {"agree": 4, "disagree": 0}, "on_each_pair's_order": {"agree": 3, "disagree": 0, "too_close_to_tell": 3}, "mean_difference": -0.3, "mean_absolute_difference_as_percent_of_the_mean_size": 0.4, "mean_absolute_difference_in_changes_between_members_as_percent_of_their_mean_size": 6.6}, "CCSD(T) against ωB97M-V": {"on_each_member's_sign": {"agree": 4, "disagree": 0}, "on_each_pair's_order": {"agree": 3, "disagree": 0, "too_close_to_tell": 3}, "mean_difference": -4.33, "mean_absolute_difference_as_percent_of_the_mean_size": 4.2, "mean_absolute_difference_in_changes_between_members_as_percent_of_their_mean_size": 14.6}}}, {"quantity": "the saddle point's enthalpy over the separate reactants at 298 K, in kJ/mol", "methods_and_checks": ["Single points, in Gaussian bases, on PBE0-D3(BJ) structures, with shared vibrational and spin–orbit terms. CCSD(T) is in a triple-zeta basis, with MP2's correction to quadruple zeta. A member may never have been made. The check that follows covers only the members that are marked as within it. A check on 9 measured activation energies (of β-hydride elimination from alkyls of B, Al and Ga, and of the decay of SiH4, Si2H6 and GeH4) missed its marks, as only 5 gave a saddle in PBE0. With ωB97M-V added for such saddles, 9 of the same cases give one, and ωB97M-V is off by a mean of 10 kJ/mol (6.3%), and most on Si2H6, whose saddle lies under its products. Its changes between like molecules are 83% off, and too few are clear for a verdict."], "members": [{"member": "AlH2(iPr) (Z = H)", "note": "It's within the check.", "ωB97M-V": 114.2, "PBE0-D3(BJ)": 104.7, "r²SCAN-D4": 92.6, "ωB97M(2)": 119.6, "CCSD(T)": 117.5}, {"member": "AlMe2(iPr) (Z = Me)", "note": "It's within the check.", "ωB97M-V": 124.8, "PBE0-D3(BJ)": 116.2, "r²SCAN-D4": 104.8, "ωB97M(2)": 129.4, "CCSD(T)": 127.4}, {"member": "Al(iPr)3 (Z = iPr, isopropyl)", "note": "It's within the check.", "ωB97M-V": 115.8, "PBE0-D3(BJ)": 108.1, "r²SCAN-D4": 95.8, "ωB97M(2)": 120.3, "CCSD(T)": 118.2}, {"member": "Al(iPr)Cl2 (Z = Cl)", "note": "It's within the check.", "ωB97M-V": 149.0, "PBE0-D3(BJ)": 140.9, "r²SCAN-D4": 130.4, "ωB97M(2)": 154.3, "CCSD(T)": 152.2}], "agreement": {"margin": 4.0, "all methods": {"on_each_member's_sign": {"agree": 4, "disagree": 0}, "on_each_pair's_order": {"agree": 5, "disagree": 0, "too_close_to_tell": 1}}, "PBE0-D3(BJ) against ωB97M-V": {"on_each_member's_sign": {"agree": 4, "disagree": 0}, "on_each_pair's_order": {"agree": 5, "disagree": 0, "too_close_to_tell": 1}, "mean_difference": -8.47, "mean_absolute_difference_as_percent_of_the_mean_size": 6.7, "mean_absolute_difference_in_changes_between_members_as_percent_of_their_mean_size": 5.2}, "r²SCAN-D4 against ωB97M-V": {"on_each_member's_sign": {"agree": 4, "disagree": 0}, "on_each_pair's_order": {"agree": 5, "disagree": 0, "too_close_to_tell": 1}, "mean_difference": -20.1, "mean_absolute_difference_as_percent_of_the_mean_size": 15.9, "mean_absolute_difference_in_changes_between_members_as_percent_of_their_mean_size": 7.9}, "ωB97M(2) against ωB97M-V": {"on_each_member's_sign": {"agree": 4, "disagree": 0}, "on_each_pair's_order": {"agree": 5, "disagree": 0, "too_close_to_tell": 1}, "mean_difference": 4.95, "mean_absolute_difference_as_percent_of_the_mean_size": 3.9, "mean_absolute_difference_in_changes_between_members_as_percent_of_their_mean_size": 3.0}, "CCSD(T) against ωB97M-V": {"on_each_member's_sign": {"agree": 4, "disagree": 0}, "on_each_pair's_order": {"agree": 5, "disagree": 0, "too_close_to_tell": 1}, "mean_difference": 2.88, "mean_absolute_difference_as_percent_of_the_mean_size": 2.3, "mean_absolute_difference_in_changes_between_members_as_percent_of_their_mean_size": 2.9}}}]}